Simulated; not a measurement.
{"molecule": "Ph", "what": "The cross section and rate for the ionisation of phenyl radical by electrons, with its polarisability, in the gas", "formula": "C6H5", "smiles": "[c]1ccccc1", "about": "Each species is calculated as one molecule in vacuum, in its lowest form found. Molecules are chosen to fill series, and some have never been made.", "series": ["The ions of hydrocarbon radicals, in the gas"], "method": {"structure": "The lowest form found of the neutral, a doublet, from starts that the learned potential OrbMol-v2 proposed. It was relaxed in ωB97X-D3(BJ), in PySCF.", "cross_section": "The binary-encounter-Bethe (BEB) model of Kim and Rudd (Phys. Rev. A 50, 3954), a formula with no fitted constant, on the binding and kinetic energies of Hartree–Fock orbitals from PySCF 2.15.1. Those are in def2-TZVP. The level with the largest share (96%) of the orbital that ωB97X-D3(BJ)'s ion lacks is moved to ωB97M-V's vertical ionisation energy, as is any that lies above that, and the others keep Hartree–Fock's energies, which are often too deep. The rates depend strongly on those levels, so they're rougher than the peak. It's the total over all the ions that a collision gives, but leaves out excitation followed by autoionisation. Orbitals of like energies are listed together.", "on_G₀W₀'s_levels": "The same sum, on ωB97X-D3(BJ)'s orbitals in that basis, with their binding energies from PySCF's G₀W₀ (density-fitted, by analytic continuation), and with no level moved. Each estimates a band of the photoelectron spectrum, without spin–orbit coupling, though beyond about 20 eV a real band often breaks up into satellites. Levels that DFT puts deeper than 40 eV only keep DFT's energies, and are marked so. A level's make-up is Löwdin's, in the free atoms' orbitals. Each spin has levels of its own, which only roughly stand for the ion's multiplets.", "dipole_and_polarisability": "ωB97M-V without its VV10 term, in PySCF, with all electrons in x2c-TZVPPall and diffuse functions. The polarisability is the electronic part alone, from the dipole in small static fields."}, "checks_against_measurements": ["On 13 measured peak cross sections of main-group molecules (etchants, CO2 and halides of Si, Ga, Ge and Sn), BEB on Hartree–Fock's levels is off by a mean of 1.54 Å² (20.6%), and it misses the limits that were set beforehand (20% in values, 50% in their differences, and 85% of those with the right sign). Its mean signed error is -9.8%, and its largest is 3.71 Å². Its differences between related molecules are 38% off, and 10 of the 11 that are clearly not zero have the right sign. On those 13, BEB on G₀W₀'s levels is off by 22.7%, and misses the limits too. On 7 more (alcohols, oxides of nitrogen and C2H2), which are too few to judge, the two are off by 12.5% and 20.6%, or 16.1% and 19.5% with a rough value for SiMe4.", "The rates, and the cross sections away from the peak, aren't checked.", "On 240 measured photoelectron bands up to 20 eV, of 50 small closed-shell molecules with no metal (matched in order), G₀W₀ is off by a mean of 0.24 eV (1.6%) and at most 1.0 eV, which passes the limit of 3% that was set beforehand. On 58 measured first bands of closed shells, many with heavy atoms, G₀W₀ is off by a mean of 0.15 eV (1.3%) and at most 0.5 eV, which passes the limit of 3% that was set beforehand. Radicals' aren't checked.", "On 16 measured polarisabilities (of hydrides, halides, three metallocenes and OsO4), ωB97M-V is off by a mean of 0.31 Å³ (3.6%), which passes the limit of 6% that was set beforehand, as do its trends. It had no case like this one, so this counts as unchecked."], "vertical_ionisation_energy_eV": {"ωB97M-V": 9.01, "PBE0-D3(BJ)": 9.16, "r²SCAN-D4": 9.12, "B2GP-PLYP-D3(BJ)": 9.08, "CCSD(T)": 9.1}, "Hartree–Fock_orbitals_[binding_eV,kinetic_eV,electrons]": [[9.8, 29.4, 2], [10.0, 29.7, 2], [11.1, 40.8, 1, "moved to the ionisation energy"], [13.7, 37.7, 2], [14.0, 24.7, 2], [14.4, 36.5, 1], [15.1, 34.9, 1], [16.2, 32.7, 2], [16.8, 33.9, 1], [17.0, 39.7, 2], [17.3, 34.3, 1], [19.1, 27.2, 2], [21.3, 38.7, 1], [22.4, 39.6, 3], [27.4, 43.8, 2], [27.8, 42.6, 2], [31.5, 39.7, 2], [305.7, 435.8, 12]], "BEB_cross_section_Å²": {"10 eV": 0.112, "12 eV": 0.846, "15 eV": 2.0, "20 eV": 4.42, "30 eV": 8.21, "50 eV": 11.5, "70 eV": 12.2, "100 eV": 11.9, "200 eV": 9.46, "500 eV": 5.55, "1000 eV": 3.37}, "its_peak": {"eV": 74, "Å²": 12.2}, "BEB_rate_coefficient_for_Maxwellian_electrons_m³_per_s": {"kT = 2 eV": {"value": 3.9e-16, "with_the_methods'_highest_and_lowest_ionisation_energies": [3.8e-16, 3.9e-16]}, "kT = 3 eV": {"value": 2.8e-15, "with_the_methods'_highest_and_lowest_ionisation_energies": [2.8e-15, 2.8e-15]}, "kT = 5 eV": {"value": 1.7e-14, "with_the_methods'_highest_and_lowest_ionisation_energies": [1.7e-14, 1.7e-14]}, "kT = 10 eV": {"value": 8.5e-14, "with_the_methods'_highest_and_lowest_ionisation_energies": [8.4e-14, 8.5e-14]}}, "on_G₀W₀'s_levels": {"G₀W₀_levels_[binding_eV,kinetic_eV,electrons,make-up]": [[9.4, 30.4, 1, "98% C 2p"], [9.5, 40.9, 1, "83% C 2p"], [9.6, 30.3, 3, "98% C 2p"], [12.8, 38.5, 2, "70% C 2p, 29% H 1s"], [12.9, 25.5, 2, "94% C 2p"], [13.4, 36.9, 1, "70% C 2p, 26% H 1s"], [13.8, 36.1, 1, "71% C 2p, 24% H 1s"], [14.9, 33.6, 2, "74% C 2p, 23% H 1s"], [15.4, 40.1, 2, "93% C 2p"], [15.7, 35.2, 2, "48% C 2p, 34% H 1s"], [17.4, 27.9, 2, "60% C 2p, 26% H 1s"], [19.4, 39.9, 2, "55% C 2p, 29% C 2s"], [20.0, 40.3, 2, "50% C 2p, 31% C 2s"], [23.6, 44.5, 2, "60% C 2s, 29% C 2p"], [23.9, 43.4, 2, "59% C 2s, 28% C 2p"], [26.7, 40.2, 2, "72% C 2s"], [279.9, 435.4, 12, "99% C 1s", "DFT's"]], "BEB_cross_section_Å²": {"10 eV": 0.178, "12 eV": 0.942, "15 eV": 2.37, "20 eV": 5.26, "30 eV": 9.59, "50 eV": 13.1, "70 eV": 13.7, "100 eV": 13.3, "200 eV": 10.4, "500 eV": 6.09, "1000 eV": 3.68}, "its_peak": {"eV": 72, "Å²": 13.7}, "BEB_rate_coefficient_for_Maxwellian_electrons_m³_per_s": {"kT = 2 eV": 4.6e-16, "kT = 3 eV": 3.3e-15, "kT = 5 eV": 2e-14, "kT = 10 eV": 9.8e-14}, "agreement": "Its first level, at 9.35 eV, is 4% above ωB97M-V's vertical ionisation energy. Its peak is 12% above that on Hartree–Fock's levels, and its rate at kT = 3 eV is 18% above theirs."}, "in_ωB97M-V": {"dipole_moment_D": 0.87, "mean_polarisability_Å³": 10.0}, "atoms_in_ωB97X-D3(BJ)_Å": "C 0.000 0.000 0.000; C -1.257 0.448 -0.317; C -1.369 1.800 -0.651; C -0.243 2.617 -0.651; C 1.007 2.102 -0.324; C 1.145 0.754 0.016; H -2.125 -0.202 -0.311; H -2.339 2.210 -0.911; H -0.341 3.665 -0.910; H 1.880 2.747 -0.330; H 2.112 0.337 0.276", "run_times": ["ωB97X-D3(BJ) relaxations of a neutral species, with its vibrations, and its single points in four functionals and with spin–orbit coupling, and its ions at that structure, its Hartree–Fock orbitals and its dipole in small fields, in PySCF (11 atoms): 1,164 s on 4 vCPUs (AMD EPYC).", "ωB97X-D3(BJ) single points of a neutral and its cation, with the neutral's Hartree–Fock orbitals and G0W0 levels, in PySCF (11 atoms): 50 s on 4 vCPUs (AMD EPYC)."]}